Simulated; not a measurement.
{"formula": "Li2MnIrO6", "space_group": "C2", "property": "magnetic ordering temperature, exchange couplings and magnons", "method": {"name": "r²SCAN linear response, with a classical Monte Carlo", "program": "The DFT code and UppASD 6.0.2"}, "notes": ["The spins are turned slightly, with all the electrons free to relax, and the energy is mapped on E = −Σ J e·e over pairs of unit vectors, so a positive J favours parallel spins.", "The magnons are from linear spin-wave theory without anisotropy.", "The response leaves out the U with which the crystal was relaxed.", "The Curie–Weiss temperature is much rougher than an ordering temperature, and can have the wrong sign where couplings compete.", "A coupling's neighbours are the number of such pairs that an atom of its first site has, on average.", "With the same couplings, quantum spins S would have mean-field and Curie–Weiss temperatures (S + 1)/S times as large as these classical ones.", "An element's sites are numbered as they come in the structure.", "The values leave out spin–orbit coupling.", "The remaining notes are on the crystal's structure and ground state.", "The magnetic orders were compared without spin–orbit coupling, which is strong on Ir, and can change which is lowest.", "r²SCAN+U can choose the wrong magnetic order, or give one to a crystal that really has none."], "caution": "The crystal's structure or ground state is in some doubt; see the notes after the results.", "structure": {"cell": {"a": 4.91, "b": 8.896, "c": 4.927, "beta": 105.62}, "sites": [["Li", "2a", 0, 0, 0], ["Li", "2a", 0, 0.2981, 0], ["Mn", "2b", 0, 0.8169, 0.5], ["Ir", "2b", 0, 0.4917, 0.5], ["O", "4c", 0.2036, 0.6551, 0.7198], ["O", "4c", 0.2413, 0.9593, 0.7288], ["O", "4c", 0.2514, 0.8449, 0.2726]], "relaxed_in": "r²SCAN+U (U = 1.7 eV on Mn)", "starting_structure": "a calculated one from the Open Quantum Materials Database"}, "values": {"neel_temperature_K": 131, "mean_field_temperature_K": 326, "curie_weiss_temperature_K": -475, "model_keeps_the_order": true, "magnon_bandwidth_meV": 61, "fastest_magnon_speed_km_per_s": 19, "slowest_magnon_speed_km_per_s": 7.8, "mean_spins_with_what_they_induce_μB": {"Mn": 2.8, "Ir": 2.78}, "chief_couplings": [{"pair": "Mn–Ir", "distance_Å": 2.9, "neighbours": 1, "spins": "opposed", "J_meV": -44.6}, {"pair": "Mn–Ir", "distance_Å": 2.9, "neighbours": 2, "spins": "opposed", "J_meV": -25.6}, {"pair": "Mn–Ir", "distance_Å": 5.71, "neighbours": 2, "spins": "opposed", "J_meV": -1.0}, {"pair": "Mn–Ir", "distance_Å": 5.71, "neighbours": 2, "spins": "parallel", "J_meV": -0.5}, {"pair": "Ir–Ir", "distance_Å": 4.91, "neighbours": 2, "spins": "parallel", "J_meV": -6.0}, {"pair": "Ir–Ir", "distance_Å": 4.93, "neighbours": 2, "spins": "opposed", "J_meV": -2.9}, {"pair": "Ir–Ir", "distance_Å": 5.08, "neighbours": 4, "spins": "parallel", "J_meV": -3.9}, {"pair": "Mn–Mn", "distance_Å": 5.08, "neighbours": 4, "spins": "parallel", "J_meV": -1.6}]}, "ground_state": {"method": "r²SCAN+U", "program": "dft", "energy_above_hull_meV_per_atom": 75, "magnetic_order": "antiferromagnetic"}, "notes_on_the_results": {"notes": ["In this calculation it is an insulator. The moments on O1 (0.24 μB), O2 (0.16 μB) and O3 (0.17 μB) count as induced, and not as spins. Induced moments are by Hirshfeld's partitioning.", "All of one atom's couplings add up to: Mn +90.0, Ir +78.2 meV. In such a sum each counts as positive where it favours this order. The model fades them out between 7 and 14 Å, and each sum is of the faded ones, though the chief couplings are given whole. In the model, parallel spins lie 104 meV per spin above this order, with the structure held.", "In the model this order is stable against every small turn, so no spiral, canting or other order lies lower.", "The response is on a k-mesh of 144 points, with a smearing of 0.05 eV.", "Moments on 4d and 5d elements, here Ir, often shrink when they're turned far, which this model leaves out.", "For Cr, Mn, Fe and Ni, r²SCAN's couplings are usually too strong (judging by Alaei et al., arXiv:2504.15764). Classical spins order too low, which partly hides that in the temperature.", "The remaining notes are on the crystal's structure and ground state.", "The crystal has moments on Ir, which has no U, and in our tests on such compounds the gap in r²SCAN+U was typically a third of HSE06's."]}, "run_times": {"this_property": ["r²SCAN single point (20 atoms, 75 k-points, spin-polarised, light settings): 8 s on 16 vCPUs (Intel Xeon).", "r²SCAN single point with exchange couplings (20 atoms, 144 k-points, spin-polarised): 4.8 min on 16 vCPUs (Intel Xeon).", "UppASD, classical Heisenberg Monte Carlo temperature scan with the model's ground state and spin waves (4 spins and 422 couplings per cell, supercells of some thousands of spins): 3.0 min on 2 vCPUs (AMD EPYC).", "Together these used 84 vCPU-minutes."]}}